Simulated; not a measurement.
{"formula": "CsBaMnO4", "space_group": "Pnma", "property": "band gap", "method": {"name": "HSE06, without phonons or spin–orbit coupling", "program": "dft", "known_error": "In our tests on 44 magnetic insulators of 3d metals, HSE06 missed the measured gap, mostly an edge of absorption, by 0.7 eV on average, and was usually too wide."}, "notes": ["The least direct gap is taken within one spin.", "HSE06's band edges were sought on its k-mesh, at points where the ground state's bands lie at or near their edges, and where its own levels pointed to a narrower gap. So a place that symmetry doesn't fix is usually taken from those bands, and is only rough.", "Excitations within a partly filled d shell can absorb light far below this gap.", "Coordinates of k are in the reciprocal axes of the conventional cell.", "The remaining notes are on the crystal's structure and ground state.", "r²SCAN+U can choose the wrong magnetic order, or give one to a crystal that really has none."], "caution": "The crystal's structure or ground state is in some doubt; see the notes after the results.", "structure": {"cell": {"a": 8.113, "b": 5.946, "c": 10.507}, "sites": [["Cs", "4c", 0.1456, 0.25, 0.0837], ["Ba", "4c", 0.0014, 0.25, 0.6898], ["Mn", "4c", 0.2214, 0.25, 0.4129], ["O", "4c", 0.0138, 0.25, 0.4216], ["O", "4c", 0.2933, 0.25, 0.5648], ["O", "8d", 0.2177, 0.5134, 0.836]], "relaxed_in": "r²SCAN+U (U = 1.7 eV on Mn)", "starting_structure": "a guess, made by putting other elements into another crystal's structure, and relaxing or resizing it with learned potentials"}, "values": {"band_gap_eV": 3.46, "gap_type": "indirect", "valence_top_at": "near k = (0.33, 0, 0)", "conduction_bottom_at": "zone-boundary point k = (0, 0.5, 0.5)", "least_direct_gap_eV": 3.52, "least_direct_gap_at": "near k = (0.21, 0, 0)", "sizes_of_the_largest_moments_within_atomic_spheres_μB": {"Mn": 1.56}}, "ground_state": {"method": "r²SCAN+U", "program": "dft", "energy_above_hull_meV_per_atom": 0, "band_gap_eV": 2.08, "magnetic_order": "ferromagnetic", "kind_of_order_is_decided_in_this_method": false}, "notes_on_the_results": {"notes": ["Both edges belong to the majority spin.", "The remaining notes are on the crystal's structure and ground state.", "The magnetic order is undecided, since the lowest states are too close to rank with confidence.", "The gap depends on the order: in r²SCAN+U and on the same k-points, another state, with opposed spins and no net moment, has a gap that is 0.10 eV wider."]}, "run_times": {"this_property": ["HSE06 single point with band energies (28 atoms, 18 k-points, bands at 9 k-points, spin-polarised): 93 s on 16 vCPUs (Intel Xeon)."]}}